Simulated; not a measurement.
{"formula": "LaP", "space_group": "Fm-3m", "property": "core-level shift in X-ray photoemission", "of": {"line": "La 3d", "reference": "fcc lanthanum, in space group 225"}, "method": {"name": "r²SCAN without spin–orbit coupling, with a core electron lifted to the Fermi level on one atom in a supercell of 32 atoms, and the valence electrons relaxed (ΔSCF). Our own script subtracts the reference crystal's result", "program": "VASP 6.6.1", "known_error": "We have set no line of La against a measurement, and it may miss by more than other elements' did. In our tests on 43 lines of metals it missed the measured shifts by 0.3 eV on average, and Pd's and Pt's in intermetallics were about 0.6 too high."}, "notes": ["A real line of La is often split, since a hole can change the filling of the f shell or couple to it, and this gives only one energy for it. The shell needn't screen the hole here as it does in the reference, which can itself shift the line by 1 eV or more. In our tests, a second code's shift was 0.7 eV lower than VASP's for La in LaN, and 1.2 for Ce in CeO₂.", "A positive shift is a higher binding energy than the reference's. The initial-state part is from the level's depth in the ground state, and the screening part is positive where the hole is screened less well than in the reference. Satellites, vibrations and surfaces are left out.", "The level's depth is from the crystal's own cell, and the screening part from two runs of the supercell with the same settings, with the hole and without. There the hole's atom is a species of its own, and the others may have softer PAW files.", "The reference was calculated at its structure as relaxed in r²SCAN."], "caution": "The crystal's structure or ground state is in some doubt; see the notes after the results.", "values": {"binding_energy_shift_eV": 0.47, "initial_state_part_eV": -1.04, "screening_part_eV": 1.5, "counted_from": "the Fermi level", "reference_counted_from": "the Fermi level"}, "structure": {"cell": {"a": 6.05}, "sites": [["La", "4a", 0, 0, 0], ["P", "4b", 0.5, 0.5, 0.5]], "relaxed_in": "r²SCAN+rVV10", "starting_structure": "a measured one from the Crystallography Open Database"}, "ground_state": {"method": "r²SCAN+rVV10", "program": "our DFT code", "energy_above_hull_meV_per_atom": 0, "magnetic_order": "none"}, "notes_on_the_results": {"notes": ["Only the shift is given, since we have no measured line of the reference to set a scale.", "The remaining notes are on the crystal's structure and ground state.", "The ground state's bands, in r²SCAN+rVV10, touch or overlap only slightly, and that functional can close a real gap."]}, "run_times": {"this_property": ["VASP, r²SCAN ground state with its core levels, 2 runs: 16 s (2 atoms, 16×16×16 k-mesh) and 25 s (1 atom, 18×18×18 k-mesh) on 16 vCPUs (AMD EPYC).", "VASP, r²SCAN ΔSCF core-level binding energy from a ground state and a core-hole run, 2 runs (3×3×3 k-mesh): 32 min (27 atoms) and 38 min (32 atoms) on 16 vCPUs (AMD EPYC).", "Together these used 19 vCPU-hours.", "Its runs, timed or not, include those on its reference."]}}